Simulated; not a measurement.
{"material": "amorphous SiO₂/largely crystalline HfO₂ with an oxide layer of 75% Ta and 25% B", "family": "dipole layers between amorphous silica and largely crystalline hafnia", "design": {"dopant": "Ta", "codopant": "B", "share": 25}, "added_cations_1e14_per_cm2": {"B": 1.81, "Ta": 5.44}, "method": "Learned potentials made this structure. NEP89 quenched the two films, and PET-MAD relaxed them, and then, with every mass set to 25 u, melted the middle of the stack at 5000 K, held it at 3200 K for 4.5 ps, cooled it to 1400 K in 9 ps and then to 100 K, and relaxed it. r²SCAN at 500 eV (PAW, Γ point, dipole correction) then relaxed it for up to 12 steps, towards 0.12 eV/Å. Atoms tagged 0 stayed where the potentials put them, and those tagged 2 moved as one body. The undoped stacks' and crystalline oxides' values were calculated beforehand in the DFT code, with the same PAW files. A threshold shift is the vacuum step of a blank, which is the same stack with a layer of HfO₂, less this stack's.", "check_against_measurements": "This method missed its check: for six elements, differences between mean shifts were 0.32 V off, where 0.25 was allowed and predicting no change gives 0.44. That supports a large change's direction, and not its size. The other quantities are unchecked.", "limits": "There is no silicon channel, gate metal or fixed charge, and the layer was put at the interface by hand. The potentials have no explicit long-range electrostatics. PET-MAD's energies favour large dipoles more than r²SCAN's do, so it probably exaggerates differences between layers. The slab's free faces can set its gap. The melt's height is fixed by an assumed volume for each oxide, which the added thickness mostly repeats.", "note": "This is one small glass. Its step scatters from glass to glass by 0.6 to 1.2 V, depending on the layer, so only the mean of many is a prediction. A state's shares are as the DFT code divides it among the atoms, and another division would give other shares.", "zero_of_the_shifts": "The blank only adds HfO₂ to HfO₂, which should shift nothing, yet its vacuum step lies 0.26 ± 0.05 V from that of the stack with no layer, for an unknown cause. So the zero of these shifts is unsure by about that much, and those from the blank were mostly more negative than the measured ones. This layer's mean shift is negative from the blank and positive from the stack with no layer, so the calculation doesn't show which way it moves a threshold.", "threshold_shift_of_all_cells_V": {"mean": -0.189, "standard_error": 0.071, "cells": 127, "mean_from_the_stack_with_no_layer": 0.075}, "r2SCAN": {"vacuum_step_hafnia_less_silica_eV": -1.145, "slab_gap_eV": 3.916, "highest_filled_state_shares": {"O": 0.94, "Si": 0.01, "Hf": 0.02, "B": 0.0, "Ta": 0.02}, "lowest_empty_state_shares": {"O": 0.35, "Si": 0.0, "Hf": 0.1, "B": 0.0, "Ta": 0.55}, "threshold_shift_V": -0.677, "largest_force_left_eV_per_angstrom": 0.082, "dopants": {"B": {"effective_coordination_number": 2.96, "oxygen_bond_angstrom": 1.374, "share_of_its_oxygens_on_Si": 0.33, "share_of_its_oxygens_on_Hf": 0.5}, "Ta": {"effective_coordination_number": 4.96, "oxygen_bond_angstrom": 1.94, "share_of_its_oxygens_on_Si": 0.11, "share_of_its_oxygens_on_Hf": 0.78}}, "Si_O_Si_bridges": 45, "oxygens_on_one_Si": 6, "O_O_bonds": 0}, "structure_from_the_learned_potentials": {"cell_angstrom": [10.5, 10.5, 29.0], "elements": "O O Si O O O O O O Si Si Si Si O O Si O Si O O O Si Si O O Si O O Si O O O O Si O Si Si O O Si O O O O O O O O Si O O O Si O O O O Si Si Si Si O Si Si O O O O O Si O O Hf O O Hf O Hf Hf O O O Hf Hf O O Hf O Hf O Hf O O O Hf O Hf O O O O O Hf O O O O O O O O O O O O O O O O Hf O O Hf Hf O O O Hf O O Hf Hf O O O Hf O O Hf Hf O Hf Hf Hf O B O O O Ta O O O O Ta O O O Ta O O O Ta O O B O Ta O Ta", "tags": "11001001010010001110111011101010100111100110100101100101011000010011101021212121212121112222221211111221222211121111211111121122221122221221212211111111111111111111111111", "positions_angstrom": [[6.454, 7.693, 16.56], [4.254, 8.707, 9.614], [0.344, 5.976, 5.962], [9.718, 9.804, 5.151], [7.212, 2.895, 9.686], [4.152, 6.838, 7.649], [7.251, 0.693, 5.035], [9.465, 4.277, 10.544], [0.529, 8.757, 7.27], [6.872, 9.693, 11.064], [0.458, 9.596, 8.642], [3.5, 6.407, 6.222], [5.846, 5.338, 11.745], [6.832, 5.11, 6.512], [0.654, 3.058, 7.694], [5.507, 4.121, 6.381], [6.775, 10.282, 9.547], [9.331, 8.238, 10.706], [7.418, 5.272, 8.802], [6.113, 8.684, 7.655], [1.891, 2.44, 9.823], [6.253, 4.093, 9.116], [9.0, 5.62, 11.269], [4.323, 5.068, 5.765], [10.298, 8.29, 12.039], [3.007, 9.304, 10.497], [5.324, 4.367, 12.932], [5.189, 3.599, 7.889], [0.575, 2.084, 8.966], [5.562, 2.706, 5.509], [4.444, 8.329, 17.962], [8.28, 10.356, 7.238], [7.742, 0.201, 11.957], [6.818, 10.139, 7.922], [4.544, 0.043, 5.119], [2.409, 1.813, 11.222], [4.749, 2.842, 12.959], [5.532, 9.363, 11.905], [9.656, 9.301, 9.552], [5.759, 1.071, 5.672], [3.595, 9.379, 7.269], [5.143, 6.757, 11.915], [8.358, 2.634, 12.081], [9.48, 6.137, 6.892], [3.383, 2.768, 12.077], [8.721, 3.647, 7.242], [3.735, 7.748, 5.26], [1.668, 9.087, 9.623], [0.486, 8.895, 5.635], [9.683, 1.941, 9.78], [9.421, 6.726, 10.157], [1.92, 6.02, 6.44], [4.563, 8.34, 8.073], [5.225, 0.259, 18.412], [1.916, 9.595, 5.191], [5.373, 4.696, 10.322], [0.292, 7.362, 5.066], [4.615, 8.154, 12.494], [7.298, 1.559, 12.699], [8.717, 0.44, 5.767], [3.476, 9.358, 5.641], [0.119, 4.393, 5.484], [10.071, 3.192, 6.478], [8.626, 2.9, 10.506], [9.642, 1.796, 5.765], [0.574, 0.648, 8.266], [3.119, 8.464, 11.896], [3.088, 0.38, 10.897], [5.801, 1.908, 12.165], [8.234, 5.179, 7.379], [7.764, 8.352, 11.064], [5.866, 0.78, 7.268], [6.601, 5.843, 22.438], [9.911, 5.986, 12.586], [4.852, 6.957, 22.147], [8.363, 4.222, 19.883], [6.6, 4.47, 23.91], [4.753, 4.14, 19.828], [1.354, 3.18, 23.538], [6.617, 1.681, 16.71], [3.103, 4.471, 23.909], [1.406, 5.453, 18.443], [8.353, 8.43, 23.534], [1.414, 0.079, 16.424], [1.355, 9.685, 21.952], [5.097, 10.373, 15.697], [8.308, 9.477, 19.813], [10.001, 0.293, 20.309], [3.101, 5.843, 22.436], [3.102, 9.72, 23.91], [10.102, 0.597, 22.434], [10.102, 4.473, 23.911], [3.102, 2.03, 23.965], [6.602, 7.28, 23.963], [1.408, 4.022, 19.896], [1.354, 4.434, 21.954], [10.062, 1.629, 18.643], [10.126, 1.236, 16.579], [2.657, 6.329, 16.404], [6.628, 5.589, 20.296], [8.249, 0.339, 18.313], [8.35, 4.435, 21.955], [8.353, 3.179, 23.538], [8.332, 8.127, 17.9], [10.102, 2.031, 23.962], [3.101, 7.279, 23.961], [4.852, 1.708, 22.148], [10.102, 7.282, 23.962], [9.98, 8.276, 19.903], [1.126, 0.206, 18.429], [8.315, 2.792, 18.405], [8.351, 9.684, 21.95], [10.121, 3.023, 20.177], [10.063, 5.582, 20.242], [6.569, 3.033, 20.158], [3.129, 5.604, 20.293], [8.352, 6.959, 22.147], [3.105, 3.07, 19.973], [6.46, 8.37, 19.802], [6.568, 6.754, 18.581], [0.955, 7.228, 13.857], [0.957, 3.065, 17.992], [8.262, 0.8, 15.779], [6.602, 0.594, 22.438], [0.192, 9.024, 15.979], [3.208, 0.189, 20.307], [10.102, 9.723, 23.904], [1.353, 8.43, 23.534], [4.852, 9.681, 21.953], [1.354, 1.711, 22.147], [10.101, 6.727, 18.525], [1.327, 9.368, 19.854], [4.853, 4.432, 21.952], [6.603, 2.03, 23.964], [6.603, 9.721, 23.909], [4.853, 8.427, 23.536], [3.145, 1.025, 16.901], [8.352, 1.71, 22.146], [3.102, 0.594, 22.438], [1.626, 4.362, 16.568], [1.352, 6.96, 22.146], [3.076, 6.792, 18.576], [10.101, 5.845, 22.438], [4.853, 3.179, 23.536], [3.411, 3.623, 16.455], [7.638, 8.426, 16.701], [7.462, 5.507, 11.76], [0.773, 3.602, 14.893], [6.632, 0.355, 20.338], [4.654, 8.703, 15.933], [1.34, 7.963, 18.236], [0.016, 6.224, 16.466], [7.947, 9.369, 15.818], [2.718, 8.911, 15.909], [1.206, 7.496, 15.699], [3.154, 8.276, 20.028], [7.202, 1.546, 14.274], [9.576, 1.015, 14.138], [0.575, 1.987, 13.902], [4.527, 2.374, 14.486], [5.157, 2.868, 18.167], [4.864, 5.675, 18.369], [6.645, 1.677, 18.732], [1.029, 1.766, 12.088], [8.283, 5.627, 18.354], [0.053, 7.178, 12.815], [4.654, 8.074, 14.118], [4.542, 2.055, 16.381], [1.824, 0.891, 14.613], [4.693, 9.596, 19.772]]}, "structure_after_r2SCAN": {"cell_angstrom": [10.5, 10.5, 29.0], "elements": "O O Si O O O O O O Si Si Si Si O O Si O Si O O O Si Si O O Si O O Si O O O O Si O Si Si O O Si O O O O O O O O Si O O O Si O O O O Si Si Si Si O Si Si O O O O O Si O O Hf O O Hf O Hf Hf O O O Hf Hf O O Hf O Hf O Hf O O O Hf O Hf O O O O O Hf O O O O O O O O O O O O O O O O Hf O O Hf Hf O O O Hf O O Hf Hf O O O Hf O O Hf Hf O Hf Hf Hf O B O O O Ta O O O O Ta O O O Ta O O O Ta O O B O Ta O Ta", "tags": "11001001010010001110111011101010100111100110100101100101011000010011101021212121212121112222221211111221222211121111211111121122221122221221212211111111111111111111111111", "positions_angstrom": [[6.314, 7.727, 16.552], [4.246, 8.721, 9.609], [0.344, 5.976, 5.962], [9.718, 9.804, 5.151], [7.202, 2.904, 9.69], [4.152, 6.838, 7.649], [7.251, 0.693, 5.035], [9.453, 4.29, 10.536], [0.529, 8.757, 7.27], [6.839, 9.718, 11.063], [0.458, 9.596, 8.642], [3.5, 6.407, 6.222], [5.816, 5.356, 11.73], [6.832, 5.11, 6.512], [0.654, 3.058, 7.694], [5.507, 4.121, 6.381], [6.76, 10.301, 9.543], [9.291, 8.254, 10.681], [7.414, 5.272, 8.799], [6.113, 8.684, 7.655], [1.878, 2.444, 9.823], [6.245, 4.1, 9.113], [8.963, 5.633, 11.245], [4.323, 5.068, 5.765], [10.26, 8.31, 12.009], [2.993, 9.314, 10.489], [5.273, 4.402, 12.921], [5.189, 3.599, 7.889], [0.568, 2.084, 8.962], [5.562, 2.706, 5.509], [4.293, 8.37, 17.945], [8.28, 10.356, 7.238], [7.688, 0.232, 11.965], [6.818, 10.139, 7.922], [4.544, 0.043, 5.119], [2.374, 1.815, 11.225], [4.703, 2.876, 12.942], [5.498, 9.388, 11.905], [9.641, 9.305, 9.527], [5.759, 1.071, 5.672], [3.595, 9.379, 7.269], [5.138, 6.788, 11.895], [8.354, 2.648, 12.079], [9.48, 6.137, 6.892], [3.337, 2.787, 12.068], [8.721, 3.647, 7.242], [3.735, 7.748, 5.26], [1.66, 9.085, 9.618], [0.486, 8.895, 5.635], [9.671, 1.951, 9.768], [9.369, 6.742, 10.132], [1.92, 6.02, 6.44], [4.563, 8.34, 8.073], [5.072, 0.286, 18.406], [1.916, 9.595, 5.191], [5.352, 4.713, 10.307], [0.292, 7.362, 5.066], [4.584, 8.171, 12.477], [7.256, 1.6, 12.689], [8.717, 0.44, 5.767], [3.476, 9.358, 5.641], [0.119, 4.393, 5.484], [10.071, 3.192, 6.478], [8.619, 2.91, 10.498], [9.642, 1.796, 5.765], [0.574, 0.648, 8.266], [3.092, 8.466, 11.879], [3.065, 0.387, 10.901], [5.768, 1.966, 12.137], [8.234, 5.179, 7.379], [7.732, 8.38, 11.056], [5.866, 0.78, 7.268], [6.464, 5.824, 22.41], [9.867, 6.009, 12.559], [4.716, 6.938, 22.119], [8.236, 4.229, 19.854], [6.463, 4.451, 23.882], [4.615, 4.146, 19.798], [1.217, 3.161, 23.51], [6.484, 1.707, 16.692], [2.966, 4.452, 23.88], [1.276, 5.482, 18.417], [8.216, 8.411, 23.506], [1.281, 0.123, 16.39], [1.218, 9.666, 21.923], [4.988, 10.383, 15.692], [8.181, 9.492, 19.775], [9.862, 0.292, 20.272], [2.964, 5.824, 22.407], [2.965, 9.701, 23.882], [9.965, 0.578, 22.406], [9.965, 4.454, 23.882], [2.966, 2.011, 23.936], [6.466, 7.261, 23.934], [1.278, 4.04, 19.863], [1.217, 4.415, 21.926], [9.939, 1.65, 18.622], [9.993, 1.266, 16.562], [2.537, 6.364, 16.392], [6.497, 5.591, 20.268], [8.115, 0.358, 18.273], [8.214, 4.416, 21.927], [8.216, 3.16, 23.509], [8.194, 8.155, 17.878], [9.966, 2.013, 23.934], [2.964, 7.26, 23.932], [4.716, 1.689, 22.119], [9.966, 7.264, 23.934], [9.846, 8.281, 19.87], [1.004, 0.234, 18.4], [8.184, 2.81, 18.386], [8.214, 9.665, 21.922], [9.996, 3.025, 20.158], [9.939, 5.583, 20.212], [6.431, 3.038, 20.137], [2.986, 5.602, 20.262], [8.215, 6.94, 22.118], [2.971, 3.079, 19.94], [6.32, 8.38, 19.778], [6.443, 6.765, 18.568], [0.88, 7.259, 13.844], [0.814, 3.104, 17.95], [8.138, 0.822, 15.765], [6.465, 0.575, 22.409], [0.064, 9.058, 15.96], [3.064, 0.188, 20.276], [9.965, 9.704, 23.875], [1.216, 8.411, 23.506], [4.715, 9.662, 21.925], [1.217, 1.692, 22.119], [9.979, 6.74, 18.497], [1.188, 9.383, 19.815], [4.716, 4.413, 21.924], [6.466, 2.011, 23.935], [6.466, 9.702, 23.881], [4.716, 8.408, 23.508], [3.021, 1.058, 16.868], [8.215, 1.692, 22.118], [2.965, 0.575, 22.41], [1.489, 4.395, 16.526], [1.215, 6.941, 22.117], [2.943, 6.802, 18.548], [9.964, 5.826, 22.41], [4.716, 3.16, 23.508], [3.271, 3.652, 16.428], [7.5, 8.455, 16.682], [7.432, 5.501, 11.748], [0.641, 3.635, 14.855], [6.536, 0.374, 20.307], [4.529, 8.718, 15.911], [1.212, 7.991, 18.209], [-0.103, 6.264, 16.442], [7.827, 9.391, 15.797], [2.593, 8.955, 15.884], [1.089, 7.543, 15.685], [3.014, 8.272, 20.009], [7.118, 1.614, 14.263], [9.469, 1.009, 14.123], [0.439, 2.023, 13.857], [4.463, 2.405, 14.465], [5.018, 2.885, 18.148], [4.735, 5.703, 18.35], [6.513, 1.684, 18.714], [0.983, 1.747, 12.071], [8.157, 5.649, 18.339], [0.0, 7.201, 12.788], [4.584, 8.087, 14.1], [4.415, 2.09, 16.359], [1.695, 0.959, 14.602], [4.542, 9.591, 19.739]]}, "run_times": ["melt and quench of 2 cells with the learned potential PET-MAD, 64 runs (170 atoms): 2,229 to 7,857 s each on 4 vCPUs (AMD EPYC, Intel Xeon).", "r²SCAN relaxation, 128 runs (170 atoms): 117 to 1,176 s each on 16 vCPUs (AMD EPYC, Intel Xeon).", "HSE06 single point, 4 runs (170 atoms): 427 to 1,407 s each on 16 vCPUs (AMD EPYC, Intel Xeon)."]}